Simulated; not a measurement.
{"series": "NH₃ splitting across the bonds of amorphous Y₂Si₂O₇", "what_changes": "the bond", "about": "These values are gathered from the members' own records, and the series may have further members that aren't given here. A pair of members is compared in the methods that have both. The methods disagree on it if two put it in opposite orders, each by more than any stated margin, and it's otherwise too close to tell if one is within that margin. Signs are counted likewise. A percentage is null where the mean size is within the margin. Agreement between methods doesn't show that they're right.", "quantities": [{"quantity": "the lowest top over the free gas, in eV", "methods_and_checks": ["Plane-wave PAW DFT in VASP 6.6.1, at Γ, in periodic amorphous cells with no surface, which a learned potential quenched or annealed and DFT relaxed. The learned potential PET-MAD searched the bonds, and r²SCAN+rVV10 repeated a few. The other methods are single points at its structures. A molecule H–Y splits across a bond M–X, to give M–Y and X–H. It reacts, with no second one to help it, and energies have no zero-point term. A top is a path's highest saddle, and its barrier counts from the lowest minimum found before it, inside the film. A lowest value is among the few bonds that DFT repeated, and a typical one is a mean over about three near the potential's median. Energies over the free gas include the strain of making room in a cell of fixed volume, which a surface would spare, and which can outweigh the bonds' own energies in a dense film or for a large molecule. At a metal, Y usually ends among several cations, of which M is only one and needn't be the nearest, so a film's different bonds can give much the same products. In a silicate X may have no second Si, so that the reaction there cuts no bridge between two Si. These reactions missed our thin check against measurements: the lowest energies of reaction were about 1.1 eV (530%) too low, the measured ones lay between our lowest and typical ones, and one of three orders was wrong. In small molecules all four functionals put such tops about 0.2 eV (15%) under CCSD(T)'s, so their agreement doesn't bound the error. A typical value is also unsure by about 0.2 eV (11 to 27%), from the choice of bonds. In films with a metal, a harder search moved values by up to 0.4 eV (about half their size), and a large molecule's typical ones by far more."], "members": [{"member": "Si–O", "note": "M and X stay bonded.", "r²SCAN+rVV10": 0.35, "r²SCAN": 0.69, "rev-vdW-DF2": 0.45, "PBE0-D3(BJ)": 0.35}, {"member": "Y–O", "note": "M and X stay bonded.", "r²SCAN+rVV10": -0.09, "r²SCAN": 0.21, "rev-vdW-DF2": 0.15, "PBE0-D3(BJ)": -0.18}], "agreement": {"margin": 0.1, "all methods": {"on_each_member's_sign": {"agree": 1, "disagree": 1}, "on_each_pair's_order": {"agree": 1, "disagree": 0}}, "r²SCAN against r²SCAN+rVV10": {"on_each_member's_sign": {"agree": 1, "disagree": 0, "too_close_to_tell": 1}, "on_each_pair's_order": {"agree": 1, "disagree": 0}, "mean_difference": 0.32, "mean_absolute_difference_as_percent_of_the_mean_size": 145.5, "mean_absolute_difference_in_changes_between_members_as_percent_of_their_mean_size": 9.1}, "rev-vdW-DF2 against r²SCAN+rVV10": {"on_each_member's_sign": {"agree": 1, "disagree": 0, "too_close_to_tell": 1}, "on_each_pair's_order": {"agree": 1, "disagree": 0}, "mean_difference": 0.17, "mean_absolute_difference_as_percent_of_the_mean_size": 77.3, "mean_absolute_difference_in_changes_between_members_as_percent_of_their_mean_size": 31.8}, "PBE0-D3(BJ) against r²SCAN+rVV10": {"on_each_member's_sign": {"agree": 1, "disagree": 0, "too_close_to_tell": 1}, "on_each_pair's_order": {"agree": 1, "disagree": 0}, "mean_difference": -0.045, "mean_absolute_difference_as_percent_of_the_mean_size": 20.5, "mean_absolute_difference_in_changes_between_members_as_percent_of_their_mean_size": 20.5}}}, {"quantity": "the barrier at the bond with the lowest top, in eV", "methods_and_checks": ["Plane-wave PAW DFT in VASP 6.6.1, at Γ, in periodic amorphous cells with no surface, which a learned potential quenched or annealed and DFT relaxed. The learned potential PET-MAD searched the bonds, and r²SCAN+rVV10 repeated a few. The other methods are single points at its structures. A molecule H–Y splits across a bond M–X, to give M–Y and X–H. It reacts, with no second one to help it, and energies have no zero-point term. A top is a path's highest saddle, and its barrier counts from the lowest minimum found before it, inside the film. A lowest value is among the few bonds that DFT repeated, and a typical one is a mean over about three near the potential's median. Energies over the free gas include the strain of making room in a cell of fixed volume, which a surface would spare, and which can outweigh the bonds' own energies in a dense film or for a large molecule. At a metal, Y usually ends among several cations, of which M is only one and needn't be the nearest, so a film's different bonds can give much the same products. In a silicate X may have no second Si, so that the reaction there cuts no bridge between two Si. These reactions missed our thin check against measurements: the lowest energies of reaction were about 1.1 eV (530%) too low, the measured ones lay between our lowest and typical ones, and one of three orders was wrong. In small molecules all four functionals put such tops about 0.2 eV (15%) under CCSD(T)'s, so their agreement doesn't bound the error. A typical value is also unsure by about 0.2 eV (11 to 27%), from the choice of bonds. In films with a metal, a harder search moved values by up to 0.4 eV (about half their size), and a large molecule's typical ones by far more."], "members": [{"member": "Si–O", "note": "M and X stay bonded.", "r²SCAN+rVV10": 1.17, "r²SCAN": 1.19, "rev-vdW-DF2": 1.05, "PBE0-D3(BJ)": 1.15}, {"member": "Y–O", "note": "M and X stay bonded.", "r²SCAN+rVV10": 0.72, "r²SCAN": 0.71, "rev-vdW-DF2": 0.75, "PBE0-D3(BJ)": 0.62}], "agreement": {"margin": 0.1, "all methods": {"on_each_member's_sign": {"agree": 2, "disagree": 0}, "on_each_pair's_order": {"agree": 1, "disagree": 0}}, "r²SCAN against r²SCAN+rVV10": {"on_each_member's_sign": {"agree": 2, "disagree": 0}, "on_each_pair's_order": {"agree": 1, "disagree": 0}, "mean_difference": 0.005, "mean_absolute_difference_as_percent_of_the_mean_size": 1.6, "mean_absolute_difference_in_changes_between_members_as_percent_of_their_mean_size": 6.7}, "rev-vdW-DF2 against r²SCAN+rVV10": {"on_each_member's_sign": {"agree": 2, "disagree": 0}, "on_each_pair's_order": {"agree": 1, "disagree": 0}, "mean_difference": -0.045, "mean_absolute_difference_as_percent_of_the_mean_size": 7.9, "mean_absolute_difference_in_changes_between_members_as_percent_of_their_mean_size": 33.3}, "PBE0-D3(BJ) against r²SCAN+rVV10": {"on_each_member's_sign": {"agree": 2, "disagree": 0}, "on_each_pair's_order": {"agree": 1, "disagree": 0}, "mean_difference": -0.06, "mean_absolute_difference_as_percent_of_the_mean_size": 6.3, "mean_absolute_difference_in_changes_between_members_as_percent_of_their_mean_size": 17.8}}}, {"quantity": "the lowest energy of reaction, in eV", "methods_and_checks": ["Plane-wave PAW DFT in VASP 6.6.1, at Γ, in periodic amorphous cells with no surface, which a learned potential quenched or annealed and DFT relaxed. The learned potential PET-MAD searched the bonds, and r²SCAN+rVV10 repeated a few. The other methods are single points at its structures. A molecule H–Y splits across a bond M–X, to give M–Y and X–H. It reacts, with no second one to help it, and energies have no zero-point term. A top is a path's highest saddle, and its barrier counts from the lowest minimum found before it, inside the film. A lowest value is among the few bonds that DFT repeated, and a typical one is a mean over about three near the potential's median. Energies over the free gas include the strain of making room in a cell of fixed volume, which a surface would spare, and which can outweigh the bonds' own energies in a dense film or for a large molecule. At a metal, Y usually ends among several cations, of which M is only one and needn't be the nearest, so a film's different bonds can give much the same products. In a silicate X may have no second Si, so that the reaction there cuts no bridge between two Si. These reactions missed our thin check against measurements: the lowest energies of reaction were about 1.1 eV (530%) too low, the measured ones lay between our lowest and typical ones, and one of three orders was wrong. In small molecules all four functionals put such tops about 0.2 eV (15%) under CCSD(T)'s, so their agreement doesn't bound the error. A typical value is also unsure by about 0.2 eV (11 to 27%), from the choice of bonds. In films with a metal, a harder search moved values by up to 0.4 eV (about half their size), and a large molecule's typical ones by far more."], "members": [{"member": "Si–O", "r²SCAN+rVV10": -0.02, "r²SCAN": 0.3, "rev-vdW-DF2": 0.16, "PBE0-D3(BJ)": -0.08}, {"member": "Y–O", "note": "M and X stay bonded.", "r²SCAN+rVV10": -0.6, "r²SCAN": -0.3, "rev-vdW-DF2": -0.36, "PBE0-D3(BJ)": -0.7}], "agreement": {"margin": 0.1, "all methods": {"on_each_member's_sign": {"agree": 1, "disagree": 0, "too_close_to_tell": 1}, "on_each_pair's_order": {"agree": 1, "disagree": 0}}, "r²SCAN against r²SCAN+rVV10": {"on_each_member's_sign": {"agree": 1, "disagree": 0, "too_close_to_tell": 1}, "on_each_pair's_order": {"agree": 1, "disagree": 0}, "mean_difference": 0.31, "mean_absolute_difference_as_percent_of_the_mean_size": 100.0, "mean_absolute_difference_in_changes_between_members_as_percent_of_their_mean_size": 3.4}, "rev-vdW-DF2 against r²SCAN+rVV10": {"on_each_member's_sign": {"agree": 1, "disagree": 0, "too_close_to_tell": 1}, "on_each_pair's_order": {"agree": 1, "disagree": 0}, "mean_difference": 0.21, "mean_absolute_difference_as_percent_of_the_mean_size": 67.7, "mean_absolute_difference_in_changes_between_members_as_percent_of_their_mean_size": 10.3}, "PBE0-D3(BJ) against r²SCAN+rVV10": {"on_each_member's_sign": {"agree": 1, "disagree": 0, "too_close_to_tell": 1}, "on_each_pair's_order": {"agree": 1, "disagree": 0}, "mean_difference": -0.08, "mean_absolute_difference_as_percent_of_the_mean_size": 25.8, "mean_absolute_difference_in_changes_between_members_as_percent_of_their_mean_size": 6.9}}}, {"quantity": "a typical top over the free gas, in eV", "methods_and_checks": ["Plane-wave PAW DFT in VASP 6.6.1, at Γ, in periodic amorphous cells with no surface, which a learned potential quenched or annealed and DFT relaxed. The learned potential PET-MAD searched the bonds, and r²SCAN+rVV10 repeated a few. The other methods are single points at its structures. A molecule H–Y splits across a bond M–X, to give M–Y and X–H. It reacts, with no second one to help it, and energies have no zero-point term. A top is a path's highest saddle, and its barrier counts from the lowest minimum found before it, inside the film. A lowest value is among the few bonds that DFT repeated, and a typical one is a mean over about three near the potential's median. Energies over the free gas include the strain of making room in a cell of fixed volume, which a surface would spare, and which can outweigh the bonds' own energies in a dense film or for a large molecule. At a metal, Y usually ends among several cations, of which M is only one and needn't be the nearest, so a film's different bonds can give much the same products. In a silicate X may have no second Si, so that the reaction there cuts no bridge between two Si. These reactions missed our thin check against measurements: the lowest energies of reaction were about 1.1 eV (530%) too low, the measured ones lay between our lowest and typical ones, and one of three orders was wrong. In small molecules all four functionals put such tops about 0.2 eV (15%) under CCSD(T)'s, so their agreement doesn't bound the error. A typical value is also unsure by about 0.2 eV (11 to 27%), from the choice of bonds. In films with a metal, a harder search moved values by up to 0.4 eV (about half their size), and a large molecule's typical ones by far more."], "members": [{"member": "Si–O", "note": "It's over 3 bonds. A doubt at one of them: The path's own end is only 0.01 eV under its top, so the way on to the products' lowest form may pass higher. A doubt at one of them: With the gas taken from the path's start, the film relaxes to a form 1.03 eV over its first, so energies over the bare film may be too high by as much, and the barrier off by as much.", "r²SCAN+rVV10": 2.48, "r²SCAN": 2.8, "rev-vdW-DF2": 2.46, "PBE0-D3(BJ)": 2.41}, {"member": "Y–O", "note": "It's over 3 bonds. M and X stay bonded at 3 of them.", "r²SCAN+rVV10": 2.4, "r²SCAN": 2.72, "rev-vdW-DF2": 2.56, "PBE0-D3(BJ)": 2.34}], "agreement": {"margin": 0.1, "all methods": {"on_each_member's_sign": {"agree": 2, "disagree": 0}, "on_each_pair's_order": {"agree": 0, "disagree": 0, "too_close_to_tell": 1}}, "r²SCAN against r²SCAN+rVV10": {"on_each_member's_sign": {"agree": 2, "disagree": 0}, "on_each_pair's_order": {"agree": 0, "disagree": 0, "too_close_to_tell": 1}, "mean_difference": 0.32, "mean_absolute_difference_as_percent_of_the_mean_size": 13.1, "mean_absolute_difference_in_changes_between_members_as_percent_of_their_mean_size": null}, "rev-vdW-DF2 against r²SCAN+rVV10": {"on_each_member's_sign": {"agree": 2, "disagree": 0}, "on_each_pair's_order": {"agree": 0, "disagree": 0, "too_close_to_tell": 1}, "mean_difference": 0.07, "mean_absolute_difference_as_percent_of_the_mean_size": 3.7, "mean_absolute_difference_in_changes_between_members_as_percent_of_their_mean_size": null}, "PBE0-D3(BJ) against r²SCAN+rVV10": {"on_each_member's_sign": {"agree": 2, "disagree": 0}, "on_each_pair's_order": {"agree": 0, "disagree": 0, "too_close_to_tell": 1}, "mean_difference": -0.065, "mean_absolute_difference_as_percent_of_the_mean_size": 2.7, "mean_absolute_difference_in_changes_between_members_as_percent_of_their_mean_size": null}}}, {"quantity": "a typical energy of reaction, in eV", "methods_and_checks": ["Plane-wave PAW DFT in VASP 6.6.1, at Γ, in periodic amorphous cells with no surface, which a learned potential quenched or annealed and DFT relaxed. The learned potential PET-MAD searched the bonds, and r²SCAN+rVV10 repeated a few. The other methods are single points at its structures. A molecule H–Y splits across a bond M–X, to give M–Y and X–H. It reacts, with no second one to help it, and energies have no zero-point term. A top is a path's highest saddle, and its barrier counts from the lowest minimum found before it, inside the film. A lowest value is among the few bonds that DFT repeated, and a typical one is a mean over about three near the potential's median. Energies over the free gas include the strain of making room in a cell of fixed volume, which a surface would spare, and which can outweigh the bonds' own energies in a dense film or for a large molecule. At a metal, Y usually ends among several cations, of which M is only one and needn't be the nearest, so a film's different bonds can give much the same products. In a silicate X may have no second Si, so that the reaction there cuts no bridge between two Si. These reactions missed our thin check against measurements: the lowest energies of reaction were about 1.1 eV (530%) too low, the measured ones lay between our lowest and typical ones, and one of three orders was wrong. In small molecules all four functionals put such tops about 0.2 eV (15%) under CCSD(T)'s, so their agreement doesn't bound the error. A typical value is also unsure by about 0.2 eV (11 to 27%), from the choice of bonds. In films with a metal, a harder search moved values by up to 0.4 eV (about half their size), and a large molecule's typical ones by far more."], "members": [{"member": "Si–O", "note": "It's over 3 bonds. A doubt at one of them: With the gas taken from the path's start, the film relaxes to a form 1.03 eV over its first, so energies over the bare film may be too high by as much, and the barrier off by as much.", "r²SCAN+rVV10": 1.29, "r²SCAN": 1.59, "rev-vdW-DF2": 1.42, "PBE0-D3(BJ)": 1.13}, {"member": "Y–O", "note": "It's over 3 bonds. M and X stay bonded at 3 of them.", "r²SCAN+rVV10": 1.51, "r²SCAN": 1.84, "rev-vdW-DF2": 1.69, "PBE0-D3(BJ)": 1.56}], "agreement": {"margin": 0.1, "all methods": {"on_each_member's_sign": {"agree": 2, "disagree": 0}, "on_each_pair's_order": {"agree": 1, "disagree": 0}}, "r²SCAN against r²SCAN+rVV10": {"on_each_member's_sign": {"agree": 2, "disagree": 0}, "on_each_pair's_order": {"agree": 1, "disagree": 0}, "mean_difference": 0.315, "mean_absolute_difference_as_percent_of_the_mean_size": 22.5, "mean_absolute_difference_in_changes_between_members_as_percent_of_their_mean_size": 13.6}, "rev-vdW-DF2 against r²SCAN+rVV10": {"on_each_member's_sign": {"agree": 2, "disagree": 0}, "on_each_pair's_order": {"agree": 1, "disagree": 0}, "mean_difference": 0.155, "mean_absolute_difference_as_percent_of_the_mean_size": 11.1, "mean_absolute_difference_in_changes_between_members_as_percent_of_their_mean_size": 22.7}, "PBE0-D3(BJ) against r²SCAN+rVV10": {"on_each_member's_sign": {"agree": 2, "disagree": 0}, "on_each_pair's_order": {"agree": 1, "disagree": 0}, "mean_difference": -0.055, "mean_absolute_difference_as_percent_of_the_mean_size": 7.5, "mean_absolute_difference_in_changes_between_members_as_percent_of_their_mean_size": 95.5}}}]}